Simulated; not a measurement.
{"formula": "Co3Rh2Se8", "space_group": "C2/m", "property": "Bader charges", "method": {"name": "r²SCAN, with Bader's analysis of the density", "program": "our DFT code", "known_error": "In our tests on over 100 crystals, our DFT code's and VASP's mean charges of an element differed by 0.01 e in the median, and by about 0.3 e at most, in perchlorates, where our DFT code's match a calculation with all the electrons."}, "notes": ["Sites are numbered by element in the order of the structure's list, and are given only where an element's atoms differ by 0.05 e or more.", "A Bader charge is not an oxidation state: in a salt it's usually smaller, and in an alloy it also counts how the atoms share the space.", "Our own script averages the atoms' charges, and gives any maximum of the density on a bond between two like atoms of a non-metal or metalloid to those atoms.", "Electrons between the atoms, as in an electride, count as an atom's unless the density has a maximum there.", "The remaining notes are on the crystal's structure and ground state.", "A non-collinear magnetic order, of which none was calculated, may be lower.", "Without a U, r²SCAN can turn an insulating sulfide or selenide with moments into a metal, as r²SCAN did GaV₄S₈ in our tests, though most such metals had no gap in HSE06 either.", "r²SCAN can give a metal moments that are too large, or that the real one lacks, and can choose the wrong order."], "structure": {"cell": {"a": 10.483, "b": 7.272, "c": 8.135, "beta": 129.78}, "sites": [["Co", "2a", 0, 0, 0], ["Co", "4h", 0, 0.2594, 0.5], ["Rh", "4i", 0.2611, 0, 0.007], ["Se", "4i", 0.0347, 0, 0.341], ["Se", "4i", 0.4555, 0, 0.6508], ["Se", "8j", 0.2166, 0.2482, 0.1782]], "relaxed_in": "r²SCAN", "starting_structure": "a calculated one, made by putting other elements into a structure from the Materials Project or the Crystallography Open Database and relaxing it with the learned potential PET-OMat"}, "values": {"mean_charges_e": {"Co": 0.63, "Rh": 0.27, "Se": -0.3}, "charges_of_unlike_sites_e": {"Co1": 0.74, "Co2": 0.58, "Se1": -0.37, "Se2": -0.25, "Se3": -0.3}, "mean_basin_volumes_Å3": {"Co": 10.6, "Rh": 15.0, "Se": 22.1}}, "ground_state": {"method": "r²SCAN", "program": "our DFT code", "energy_above_hull_meV_per_atom": 36, "magnetic_order": "antiferromagnetic"}, "run_times": {"this_property": ["Our DFT code, r²SCAN single point with Bader charges (26 atoms, 180 k-points, spin-polarised): 4.2 min on 16 vCPUs (Intel Xeon)."]}}